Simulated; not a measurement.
{"formula": "Sc6RhAg", "space_group": "I4/mmm", "property": "magnetic ground state among collinear orders", "method": {"name": "r²SCAN", "program": "dft", "known_error": "On metals with no moment on V to Ni or in an f shell in our tests, it told rightly whether a magnet has a net moment or is an antiferromagnet in 4 of 7, gave moments to 7 of 18 that have no magnetic order, and made weak magnets' moments several times too large. Its competing phases and elements may have used any of our builds. Put on one zero, their energies agreed within 0.13 meV per atom in nine of ten, but about one magnetic run in fifty ended in another state."}, "notes": ["The moments are spins alone, and a site's is that within a sphere whose radius is about 0.4 of its atom's shortest bond.", "A label such as Sc1 counts that element's sites, in the structure's order.", "r²SCAN can give a metal moments that are too large, or that the real one lacks, and can choose the wrong order."], "caution": "Some of these results are doubtful; see the notes after them.", "structure": {"cell": {"a": 4.727, "c": 15.54}, "sites": [["Sc", "4e", 0, 0, 0.2483], ["Sc", "8g", 0, 0.5, 0.1033], ["Rh", "2a", 0, 0, 0], ["Ag", "2b", 0, 0, 0.5]], "relaxed_in": "r²SCAN", "starting_structure": "a calculated one from the Alexandria database"}, "values": {"magnetic_order": "antiferromagnetic", "kind_of_order_is_decided_in_this_method": true, "net_moment_μB_per_formula_unit": 0.0, "site_moments_μB": {"Sc1": [0.71, -0.71], "Sc2": [0.25, -0.25]}, "list_of_orders": [{"order": "the ground state's order (spins opposed in all of the Sc2–Sc2 pairs at 3.20 Å, none of the Sc1–Sc1 pairs at 3.35 Å and none of the Sc2–Sc2 pairs at 4.53 Å)", "energy_meV_per_magnetic_atom": -9.8}, {"order": "parallel spins", "energy_meV_per_magnetic_atom": 0}, {"order": "spins opposed in all of the Sc2–Sc2 pairs at 3.20 Å, 1/4 of the Sc1–Sc1 pairs at 3.35 Å and none of the Sc2–Sc2 pairs at 4.53 Å (0.3 to 0.6 μB on only 2/3 of the Sc)", "energy_meV_per_magnetic_atom": 40}]}, "ground_state": {"method": "r²SCAN", "program": "dft", "energy_above_hull_meV_per_atom": 82}, "notes_on_the_results": {"notes": ["By their coarse meshes of k-points, the list's energies can be several meV off.", "Spins are parallel out to 7.47 Å, and opposed in all of the Sc1–Sc1 pairs at 7.72 Å and in all at 7.82 Å. That leaves out the Sc atoms with smaller moments. The spins form alternating (001) layers, 7.8 Å apart.", "This is the lowest state found from 26 collinear starts. The list's distances and energies, per magnetic atom, are from rougher runs with fewer k-points, on the structure relaxed from parallel spins. With the two compared states relaxed and with the full k-points, this state lies 15.4 meV per magnetic atom below parallel spins. The list leaves out further states, from +55 up. The atoms that count as magnetic here are 1/3 of the Sc."]}}